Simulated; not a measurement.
{"formula": "K2Cd(SeO3)2", "space_group": "R-3m", "property": "point defect", "of": {"defect": "In on Cd's site"}, "method": {"name": "HSE06 supercell at one k-point, with the atoms held where r²SCAN left them after a search in PBEsol, and corrected for its size", "program": "VASP 6.6.1, with our DFT code for the band gap and the permittivities, and pydefect 0.10.1 for the correction"}, "notes": ["Charges from +1 to −1 were calculated, in a supercell of 66 atoms whose images lie 10.7 Å apart. There, at one mean-value k-point, away from Γ, VASP relaxed ten defect structures with PBEsol, and then, with r²SCAN, the best at each charge that the defect held. A relaxation stops, often at its first step in the second functional, once it is predicted to gain under 4 meV more in the first or 8 meV in the second, and that gain is counted. One that runs out of steps may have up to 50 meV left. The size correction (after Kumagai and Oba) uses a static permittivity of 5.0 to 10.4 by axis.", "Only the nearest neighbours are listed, so longer bonds may be left out.", "The remaining notes are on the crystal's structure and ground state.", "The gap in r²SCAN is typically 20 to 30% too narrow, by our tests."], "caution": "Some of these results are doubtful; see the notes after them.", "structure": {"cell": {"a": 5.699, "c": 18.914}, "sites": [["K", "6c", 0, 0, 0.196], ["Cd", "3a", 0, 0, 0], ["Se", "6c", 0, 0, 0.3762], ["O", "18h", 0.1561, 0.8439, 0.5861]], "relaxed_in": "r²SCAN", "starting_structure": "a measured one from the Crystallography Open Database"}, "values": {"host_band_gap_eV": 5.47, "stable_charges": null, "transition_levels": [{"charges": "+1/-1", "above_valence_band_eV": null, "below_conduction_band_eV": null}]}, "ground_state": {"method": "r²SCAN", "program": "our DFT code", "energy_above_hull_meV_per_atom": 0, "magnetic_order": "none"}, "notes_on_the_results": {"notes": ["VASP then ran HSE06 on three of the defect's structures and on the perfect cell, with the atoms held. Those are the states that were stable in r²SCAN or might become so, and the hybrid hasn't tested any other charge. The valence-band top is the perfect cell's highest level, moved by r²SCAN's step from its k-point to the true top, and the gap of 5.5 eV is HSE06's by our DFT code.", "The study in r²SCAN has these doubts. At a charge of −1, but for the move of the conduction-band bottom to HSE06's, electrons are bound hardly more deeply than in the perfect crystal, if at all, and may lie on the host. So that charge isn't counted. Whether a charge more negative than +1 is stable isn't known, since that turns on an energy that this method can't give. The hybrid ran only on its structures, so a level beside a charge of −1 isn't settled here either.", "As the Fermi level rises through the gap, the defect's charge seems to go from +1 to −1. (+1/−1) isn't settled, and came out 4.02 eV above the valence-band top and 1.45 eV below the conduction-band bottom. It takes more than one electron at once (negative U), and there the charge 0 lies 0.49 eV higher.", "Counting from the valence-band top, the study from r²SCAN's energies, in the same gap, has (+1/−1) at 4.01 eV. Not all of that study's levels are settled.", "At a charge of +1, it has 6 O at 2.18 Å, where Cd had 6 O at 2.32 Å. At a charge of −1, it has 6 O at 2.48 to 2.84 Å, where Cd had 6 O at 2.32 Å.", "HSE06 often makes so wide a gap too narrow, by a few tenths of an eV or, in the widest, by over 2 eV, so levels may lie further from one edge or both than is given, and one just inside the true gap may be missed."], "on_the_method": {"known_error": "Twenty donors' levels were 0.13 eV from measured ones on average, but the eight deeper than 0.1 eV were 0.3 off and the worst 1.2."}}, "run_times": {"this_property": ["Our DFT code, r²SCAN single point (11 atoms, 4×4×4 k-mesh): 6 s on 4 vCPUs (Intel Xeon).", "Our DFT code, HSE06 single point with band energies (11 atoms, 36 k-points, bands at 3 k-points): 32 s on 16 vCPUs (Intel Xeon).", "Our DFT code, r²SCAN single point with band energies (11 atoms, 100 k-points, bands at 4 k-points): 9 s on 4 vCPUs (Intel Xeon).", "Our DFT code, r²SCAN DFPT Γ-point phonons, permittivity and Born charges with their ground state (11 atoms, 4×4×4 k-mesh, further k-points of its own for the field's response): 27 s on 16 vCPUs (Intel Xeon).", "pydefect, finite-size charge corrections, 11 runs: 2 to 3 s each on 4 vCPUs, summing to 25 s.", "Its runs, timed or not, include those on the perfect crystal, and the semilocal search for the defect's structures."]}}